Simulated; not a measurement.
{"formula": "Zr6ON", "space_group": "R32", "property": "optical response and colour of a metal", "method": {"name": "r²SCAN", "program": "dft", "known_error": "In our tests on 21 metals, its reflectance near 633 nm missed the measured one by 4 percentage points in the median, but by 19 to 28 in copper, TiN and AuAl₂, and in an earlier test by 38 in VN."}, "notes": ["The spectrum is that of independent particles, without local fields or spin–orbit coupling. The free electrons' damping isn't calculated, but taken as 0.1 eV. The transitions between bands are smeared by 0.1 eV, and their lifetimes, which would smooth peaks and dips, are left out.", "A reflectance is a flat surface's at normal incidence, and the colour is that of its mirror reflection in daylight. They and ε are means over polarisations. The film is free-standing and has that mean ε, and the sunlight is AM1.5G. The sphere is far smaller than the wavelength, and a value for a range is a mean over photon energy.", "The lowest plasmon is taken as the first energy at which ε₁ rises through zero with an ε₂ under 2, or under 5 if that zero is sharp. The strongest peak of energy loss can lie far higher. Over 8 eV ε₁ often grazes zero, so the plasmon can be many eV wide, and another zero could have counted. Its energy hasn't been tested against measurement."], "structure": {"cell": {"a": 5.656, "c": 31.4}, "sites": [["Zr", "9d", 0.3411, 0, 0], ["Zr", "9e", 0.3487, 0, 0.5], ["Zr", "18f", 0.0031, 0.6561, 0.9164], ["O", "6c", 0, 0, 0.3746], ["N", "6c", 0, 0, 0.2087]], "relaxed_in": "r²SCAN", "starting_structure": "a calculated one, made by putting other elements into a structure from the Materials Project or the Crystallography Open Database and relaxing it with the learned potential PET-OMat"}, "values": {"unscreened_plasma_energy_of_free_electrons_eV": 1.96, "least_unscreened_plasma_energy_over_polarisations_eV": 1.88, "polarisation_of_plasmon_and_onset": "none, as they are those of the mean ε", "lowest_plasmon_eV": 15.96, "interband_onset_eV": null, "reflectance_percent": {"450 nm": 51, "550 nm": 52, "633 nm": 53, "650 nm": 53}, "permittivity_at_633_nm": {"ε1": 2.3, "ε2": 21}, "interband_ε2": {"0.5 eV": 52, "0.75 eV": 42, "1 eV": 34, "1.25 eV": 30, "1.5 eV": 26, "2 eV": 21, "3 eV": 14, "5 eV": 7.9}, "colour_CIELAB": {"L*": 77, "a*": 1, "b*": 0, "C*": 1}, "sunlight_absorbed_by_an_opaque_piece_percent": 45, "daylight_through_a_10_nm_film_percent": 23, "width_of_hyperbolic_range_eV": 0.0, "absorption_of_a_small_sphere_in_water_um2_per_um3": {"400 to 700 nm": 15, "700 to 1350 nm": 4.8}, "mean_interband_ε2_from_800_to_2500_nm": 35}, "ground_state": {"method": "r²SCAN", "program": "dft", "energy_above_hull_meV_per_atom": 6, "magnetic_order": "none"}, "notes_on_the_results": {"notes": ["The free electrons' plasma energy is 1.96 eV (2.0 across c and 1.9 along c). The mean ε₁ first rises through zero at 0.32 eV, but with an ε₂ of 70 that is too damped to count as a plasmon. The lowest zero that is sharp, or has little loss, is the plasmon at 15.96 eV.", "The mean ε₂ of the transitions between bands is already over 1 at 0.3 eV, the lowest energy that is looked at, so no onset is given. A clear window, in which it stays under 1 just above the plasmon, is looked for only where the plasmon lies under 5 eV.", "At 633 nm, by axis, ε is 4.4 + 21i across c and −2.1 + 21i along c. Depending on the polarisation, it reflects 52% across c and 56% along c, a contrast of 5 points by the unrounded values.", "The absorption of a small sphere of it in water has no strong, clear peak between 0.5 and 5 eV, but rises to 58 μm² per μm³ by 5 eV. The sphere's plasmon needs ε₁ near −3.5 and a small ε₂.", "From 4.60 eV to 5.39 eV, ε₁ is negative for one polarisation and positive for another, and that is the widest of several such stretches. But to count as hyperbolic it has to be larger in size than ε₂ in both, and no such range is 0.05 eV wide. Within that stretch it comes nearest at 4.76 eV, where ε is 0.67 + 7.9i across c and −1.3 + 8.1i along c.", "The remaining notes are on the crystal's structure and ground state.", "The crystal lies 6 meV per atom above another structure of this formula, one from Alexandria in space group P-31c."]}, "run_times": {"this_property": ["r²SCAN single point with independent-particle optics (16 atoms, 256 k-points, 145 empty bands): 68 min on 4 vCPUs (AMD EPYC)."]}}